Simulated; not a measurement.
{"formula": "TaNb5Ir2", "space_group": "P-4m2", "property": "Mössbauer parameters", "of": {"nucleus": "193Ir"}, "method": {"name": "r²SCAN", "program": "dft", "known_error": "These runs use's own PAW data, which differ from the ground state's."}, "notes": ["Spin–orbit coupling is left out, which can move the gradients at and beside Ta and Ir. In our tests it moved some heavy elements' by next to nothing, and Bi's in Bi₂Se₃ by over half."], "structure": {"cell": {"a": 5.139, "c": 5.167}, "sites": [["Ta", "1a", 0, 0, 0], ["Nb", "1d", 0, 0, 0.5], ["Nb", "4k", 0.2496, 0.5, 0.2497], ["Ir", "2g", 0, 0.5, 0.7521]], "relaxed_in": "r²SCAN", "starting_structure": "a calculated one from the Open Quantum Materials Database"}, "values": {"sites": {"Ir": {"isomer_shift_mm_per_s": 1.61, "quadrupole_splitting_mm_per_s": -0.33, "Vzz_1e21_V_per_m2": -2.05, "asymmetry": 0.49, "Vzz_axis": "at right angles to c"}}}, "ground_state": {"method": "r²SCAN", "program": "dft", "energy_above_hull_meV_per_atom": 0, "magnetic_order": "none"}, "notes_on_the_results": {"notes": ["The parameters are for atoms at rest. Velocities are for the γ ray of 73 keV. The splitting has the sign of eQVzz, for the ground level's tabulated quadrupole moment Q of +751 mb (Stone, IAEA, INDC(NDS)-0833, 2021).", "By Löwdin's projections in the DFT code, Ir's d orbitals hold 7.79 electrons, and dxy + dx²−y² − (dxz + dyz)/2 − dz² is 0.00, with z along the axis of Vzz. These counts move charge from anions to cations, so they compare only between sites with like neighbours, and to about 0.03 electron. A positive imbalance makes Vzz more positive, but uneven p orbitals, which aren't counted, often outweigh it.", "The isomer shift is against Ir metal, from the density at the nucleus by a straight line that is fitted to the measured shifts of 7 sites. So few sites make the known error itself unsure, and five of them are complex ions, which we calculated in salts of our own choice."]}, "run_times": {"this_property": ["r²SCAN single point with electric field gradients (8 atoms, 2,816 k-points): 3.1 min on 4 vCPUs (Intel Xeon).", "r²SCAN single point with electric field gradients on a coarser k-mesh as a check (8 atoms, 1,296 k-points): 1.7 min on 4 vCPUs (Intel Xeon).", "r²SCAN single point (8 atoms, 640 k-points): 34 s on 4 vCPUs (AMD EPYC).", "Together these used 21 vCPU-minutes."]}}